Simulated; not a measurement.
{"formula": "RbK3As2O5", "space_group": "Cm", "property": "Bader charges", "method": {"name": "r²SCAN, with Bader's analysis of the density", "program": "our DFT code", "known_error": "In our tests on over 100 crystals, our DFT code's and VASP's mean charges of an element differed by 0.01 e in the median, and by about 0.3 e at most, in perchlorates, where our DFT code's match a calculation with all the electrons."}, "notes": ["Sites are numbered by element in the order of the structure's list, and are given only where an element's atoms differ by 0.05 e or more.", "A Bader charge is not an oxidation state: in a salt it's usually smaller, and in an alloy it also counts how the atoms share the space.", "Our own script averages the atoms' charges, and gives any maximum of the density on a bond between two like atoms of a non-metal or metalloid to those atoms.", "The remaining notes are on the crystal's structure and ground state.", "The gap in r²SCAN is typically 20 to 30% too narrow, by our tests."], "structure": {"cell": {"a": 9.362, "b": 6.345, "c": 7.441, "beta": 99.36}, "sites": [["Rb", "2a", 0, 0, 0], ["K", "2a", 0.0037, 0, 0.5081], ["K", "2a", 0.3313, 0, 0.3548], ["K", "2a", 0.6614, 0, 0.6481], ["As", "2a", 0.3669, 0, 0.8371], ["As", "2a", 0.6591, 0, 0.1976], ["O", "2a", 0.5588, 0, 0.9627], ["O", "4b", 0.0869, 0.2868, 0.2973], ["O", "4b", 0.3825, 0.2124, 0.6959]], "relaxed_in": "r²SCAN", "starting_structure": "a calculated one from the Open Quantum Materials Database"}, "values": {"mean_charges_e": {"Rb": 0.84, "K": 0.85, "As": 1.61, "O": -1.32}, "charges_of_unlike_sites_e": {"O1": -1.28, "O2": -1.33, "O3": -1.32}, "mean_basin_volumes_Å3": {"Rb": 26.8, "K": 20.0, "As": 21.8, "O": 17.5}}, "ground_state": {"method": "r²SCAN", "program": "our DFT code", "energy_above_hull_meV_per_atom": 27, "magnetic_order": "none"}, "run_times": {"this_property": ["Our DFT code, r²SCAN single point with Bader charges (11 atoms, 192 k-points): 49 s on 4 vCPUs (Intel Xeon)."]}}